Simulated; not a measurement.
{"material": "amorphous SiO₂/largely crystalline HfO₂ with an oxide layer of W", "family": "dipole layers between amorphous silica and largely crystalline hafnia", "design": {"dopant": "W", "codopant": null, "share": 50}, "added_cations_1e14_per_cm2": {"W": 7.26}, "method": "Learned potentials made this structure. NEP89 quenched the two films, and PET-MAD relaxed them, and then, with every mass set to 25 u, melted the middle of the stack at 5000 K, held it at 3200 K for 4.5 ps, cooled it to 1400 K in 9 ps and then to 100 K, and relaxed it. r²SCAN at 500 eV (PAW, Γ point, dipole correction) then relaxed it for up to 12 steps, towards 0.12 eV/Å. Atoms tagged 0 stayed where the potentials put them, and those tagged 2 moved as one body. The undoped stacks' and crystalline oxides' values were calculated beforehand in the DFT code, with the same PAW files. A threshold shift is the vacuum step of a blank, which is the same stack with a layer of HfO₂, less this stack's.", "check_against_measurements": "This method missed its check: for six elements, differences between mean shifts were 0.32 V off, where 0.25 was allowed and predicting no change gives 0.44. That supports a large change's direction, and not its size. The other quantities are unchecked. No measured shift was compared for W.", "limits": "There is no silicon channel, gate metal or fixed charge, and the layer was put at the interface by hand. The potentials have no explicit long-range electrostatics. PET-MAD's energies favour large dipoles more than r²SCAN's do, so it probably exaggerates differences between layers. The slab's free faces can set its gap. The melt's height is fixed by an assumed volume for each oxide, which the added thickness mostly repeats.", "note": "This is one small glass. Its step scatters from glass to glass by 0.6 to 1.2 V, depending on the layer, so only the mean of many is a prediction. A state's shares are as the DFT code divides it among the atoms, and another division would give other shares.", "zero_of_the_shifts": "The blank only adds HfO₂ to HfO₂, which should shift nothing, yet its vacuum step lies 0.26 ± 0.05 V from that of the stack with no layer, for an unknown cause. So the zero of these shifts is unsure by about that much, and those from the blank were mostly more negative than the measured ones. This layer's mean shift is negative from the blank and positive from the stack with no layer, so the calculation doesn't show which way it moves a threshold.", "threshold_shift_of_all_cells_V": {"mean": -0.239, "standard_error": 0.08, "cells": 127, "mean_from_the_stack_with_no_layer": 0.022}, "r2SCAN": {"vacuum_step_hafnia_less_silica_eV": -1.797, "slab_gap_eV": 2.783, "highest_filled_state_shares": {"Si": 0.0, "O": 0.95, "Hf": 0.04, "W": 0.0}, "lowest_empty_state_shares": {"Si": 0.0, "O": 0.38, "Hf": 0.05, "W": 0.57}, "threshold_shift_V": 0.401, "largest_force_left_eV_per_angstrom": 0.1, "dopants": {"W": {"effective_coordination_number": 4.5, "oxygen_bond_angstrom": 1.829, "share_of_its_oxygens_on_Si": 0.18, "share_of_its_oxygens_on_Hf": 0.45}}, "Si_O_Si_bridges": 45, "oxygens_on_one_Si": 6, "O_O_bonds": 0}, "structure_from_the_learned_potentials": {"cell_angstrom": [10.5, 10.5, 31.0], "elements": "Si O O Si O O O O O O O O O O Si O O O O Si O Si O Si O O O Si O O Si O Si Si O O O O O Si O O Si Si Si Si Si O O O O O O Si Si O O O Si Si Si Si O O O O O O Si Si O O O O Hf O O Hf Hf O O Hf O O O O O Hf Hf O O Hf Hf O O Hf O O O O O Hf O O O Hf Hf Hf O O Hf O O O Hf O O O O O O O O Hf O Hf Hf Hf Hf O O O O O O O O Hf Hf Hf Hf O O O W O O O O W O O O O O O O O W W O O O W O O W O O O O W O O O W", "tags": "10011111001101001000000010101101100110010001010000011001001111001111100122122122222111111222112121112121222112121222112211221121211122121222111111111111111111111111111111111111", "positions_angstrom": [[5.638, 5.282, 10.04], [6.033, 1.217, 6.459], [3.886, 8.082, 8.775], [3.264, 4.563, 11.612], [1.169, 1.196, 12.123], [0.392, 6.687, 12.028], [10.234, 0.234, 10.082], [7.088, 4.695, 10.407], [4.447, 2.524, 8.186], [1.002, 2.716, 5.422], [9.028, 0.718, 12.402], [7.289, 2.147, 11.136], [8.086, 0.843, 8.145], [1.543, 7.634, 9.93], [3.244, 1.565, 8.715], [6.092, 9.52, 7.991], [2.038, 5.037, 10.698], [9.304, 9.105, 8.194], [6.905, 5.936, 6.188], [1.547, 9.244, 6.026], [5.449, 5.414, 8.438], [9.769, 4.477, 8.655], [0.288, 3.91, 7.555], [2.596, 6.413, 6.149], [6.354, 0.076, 12.546], [10.462, 9.365, 5.747], [7.8, 10.124, 10.369], [6.982, 0.121, 7.161], [5.832, 6.302, 13.52], [4.539, 4.263, 10.658], [2.14, 1.703, 6.037], [8.888, 3.995, 12.205], [4.857, 6.904, 12.373], [4.805, 9.402, 8.962], [7.857, 9.764, 6.093], [9.11, 3.322, 9.59], [3.563, 5.904, 12.5], [8.753, 5.523, 7.965], [1.642, 5.239, 5.551], [2.682, 1.672, 11.801], [5.622, 3.816, 6.287], [9.032, 7.354, 6.13], [8.516, 5.862, 6.401], [7.588, 0.624, 11.641], [4.952, 2.414, 6.635], [10.439, 0.225, 11.733], [9.152, 8.893, 6.559], [4.192, 6.049, 6.13], [2.104, 0.169, 5.485], [2.278, 7.878, 5.444], [9.487, 4.816, 5.54], [2.795, 1.869, 10.202], [0.239, 9.277, 12.413], [5.515, 5.344, 6.802], [2.284, 7.912, 8.526], [5.156, 9.646, 10.491], [2.138, 6.531, 7.704], [2.01, 1.713, 7.673], [8.904, 10.34, 9.192], [0.975, 6.246, 10.595], [8.805, 4.568, 13.718], [8.094, 3.526, 10.857], [3.814, 0.082, 8.553], [1.738, 9.137, 7.63], [10.366, 5.56, 9.694], [8.394, 2.743, 16.814], [5.462, 6.69, 10.864], [3.746, 0.538, 12.3], [4.928, 9.94, 12.049], [0.465, 4.179, 5.965], [3.65, 2.209, 5.688], [4.575, 8.477, 12.68], [7.388, 10.005, 25.511], [2.14, 2.994, 25.529], [6.866, 8.306, 21.356], [2.14, 9.999, 25.516], [4.584, 6.491, 25.578], [10.192, 8.277, 20.704], [6.013, 2.994, 24.037], [9.828, 2.998, 25.575], [7.388, 3.002, 25.505], [0.768, 10.0, 24.045], [9.829, 6.501, 25.568], [4.782, 3.564, 14.47], [4.583, 9.355, 17.707], [3.656, 3.93, 17.744], [3.591, 2.654, 21.97], [4.873, 1.272, 21.188], [10.343, 3.774, 20.487], [2.14, 6.501, 25.527], [4.584, 2.989, 25.572], [0.77, 3.001, 24.054], [2.99, 4.514, 21.529], [8.736, 2.846, 21.299], [10.153, 4.749, 23.759], [2.815, 8.207, 21.634], [2.176, 8.247, 23.565], [2.638, 7.4, 17.324], [1.848, 0.676, 17.737], [0.009, 6.984, 19.226], [7.425, 8.249, 23.56], [2.29, 2.628, 18.478], [10.151, 8.25, 23.753], [3.801, 5.874, 15.274], [2.179, 4.752, 23.572], [8.683, 8.25, 25.142], [3.432, 1.242, 25.15], [7.906, 1.01, 21.336], [0.955, 7.1, 21.797], [7.426, 4.757, 23.556], [1.964, 1.167, 21.423], [4.583, 9.992, 25.575], [6.187, 10.225, 21.964], [9.829, 10.0, 25.568], [8.679, 1.249, 25.139], [7.423, 1.25, 23.553], [1.881, 4.197, 19.868], [8.666, 9.684, 21.416], [10.152, 1.252, 23.755], [4.896, 1.242, 23.753], [8.221, 7.635, 20.143], [6.252, 2.8, 21.881], [4.902, 4.746, 23.762], [3.432, 8.241, 25.151], [8.914, 1.157, 19.122], [7.286, 4.607, 21.348], [8.68, 4.749, 25.142], [8.843, 6.178, 18.741], [6.014, 9.995, 24.042], [1.041, 3.051, 22.01], [0.96, 9.911, 21.845], [6.692, 8.051, 15.478], [2.176, 1.254, 23.565], [4.9, 8.243, 23.76], [6.426, 6.409, 21.936], [7.39, 6.5, 25.521], [2.543, 8.498, 19.663], [0.77, 6.5, 24.05], [6.019, 6.496, 24.047], [3.435, 4.742, 25.155], [7.318, 1.428, 17.973], [6.484, 1.013, 19.851], [0.143, 9.606, 19.232], [3.569, 6.414, 21.696], [8.007, 8.92, 16.122], [8.433, 7.951, 17.529], [8.386, 8.011, 12.172], [5.138, 8.325, 20.203], [1.134, 4.982, 16.451], [5.25, 4.544, 18.469], [9.702, 10.472, 16.787], [3.392, 1.538, 19.762], [0.522, 2.609, 17.282], [7.319, 4.339, 14.327], [3.543, 10.289, 21.682], [9.237, 8.704, 14.723], [4.818, 6.416, 18.348], [5.981, 2.903, 18.125], [2.193, 6.347, 15.935], [0.098, 0.525, 18.196], [9.191, 6.122, 13.853], [2.915, 3.175, 12.395], [5.989, 5.042, 16.626], [9.771, 7.775, 13.105], [7.018, 5.046, 19.338], [1.295, 7.266, 14.766], [9.775, 3.885, 16.628], [9.754, 4.256, 18.63], [9.118, 5.317, 20.941], [7.089, 10.442, 16.689], [8.969, 5.5, 16.734], [4.039, 8.076, 18.683], [0.744, 1.823, 19.805], [4.666, 4.38, 20.188], [9.81, 3.774, 14.75], [5.63, 4.975, 14.86]]}, "structure_after_r2SCAN": {"cell_angstrom": [10.5, 10.5, 31.0], "elements": "Si O O Si O O O O O O O O O O Si O O O O Si O Si O Si O O O Si O O Si O Si Si O O O O O Si O O Si Si Si Si Si O O O O O O Si Si O O O Si Si Si Si O O O O O O Si Si O O O O Hf O O Hf Hf O O Hf O O O O O Hf Hf O O Hf Hf O O Hf O O O O O Hf O O O Hf Hf Hf O O Hf O O O Hf O O O O O O O O Hf O Hf Hf Hf Hf O O O O O O O O Hf Hf Hf Hf O O O W O O O O W O O O O O O O O W W O O O W O O W O O O O W O O O W", "tags": "10011111001101001000000010101101100110010001010000011001001111001111100122122122222111111222112121112121222112121222112211221121211122121222111111111111111111111111111111111111", "positions_angstrom": [[5.698, 5.255, 10.03], [6.033, 1.217, 6.459], [3.886, 8.082, 8.775], [3.328, 4.533, 11.578], [1.194, 1.177, 12.125], [0.583, 6.593, 12.037], [10.243, 0.25, 10.069], [7.15, 4.675, 10.41], [4.447, 2.524, 8.186], [1.002, 2.716, 5.422], [9.066, 0.63, 12.417], [7.351, 2.127, 11.165], [8.086, 0.843, 8.145], [1.539, 7.621, 9.92], [3.244, 1.565, 8.715], [6.092, 9.52, 7.991], [2.163, 5.02, 10.584], [9.304, 9.105, 8.194], [6.905, 5.936, 6.188], [1.547, 9.244, 6.026], [5.449, 5.414, 8.438], [9.769, 4.477, 8.655], [0.288, 3.91, 7.555], [2.596, 6.413, 6.149], [6.388, 0.042, 12.547], [10.462, 9.365, 5.747], [7.821, 10.106, 10.366], [6.982, 0.121, 7.161], [5.939, 6.214, 13.439], [4.635, 4.216, 10.681], [2.14, 1.703, 6.037], [9.042, 3.95, 12.134], [4.922, 6.862, 12.348], [4.805, 9.402, 8.962], [7.857, 9.764, 6.093], [9.121, 3.283, 9.542], [3.618, 5.872, 12.475], [8.753, 5.523, 7.965], [1.642, 5.239, 5.551], [2.706, 1.655, 11.804], [5.622, 3.816, 6.287], [9.032, 7.354, 6.13], [8.516, 5.862, 6.401], [7.626, 0.593, 11.648], [4.952, 2.414, 6.635], [10.48, 0.195, 11.71], [9.152, 8.893, 6.559], [4.192, 6.049, 6.13], [2.104, 0.169, 5.485], [2.278, 7.878, 5.444], [9.487, 4.816, 5.54], [2.803, 1.857, 10.206], [0.329, 9.222, 12.307], [5.515, 5.344, 6.802], [2.284, 7.912, 8.526], [5.169, 9.637, 10.49], [2.138, 6.531, 7.704], [2.01, 1.713, 7.673], [8.914, 10.345, 9.183], [1.057, 6.192, 10.55], [9.01, 4.504, 13.654], [8.156, 3.497, 10.839], [3.814, 0.082, 8.553], [1.738, 9.137, 7.63], [10.386, 5.517, 9.725], [8.645, 2.686, 16.706], [5.508, 6.67, 10.834], [3.774, 0.516, 12.298], [4.957, 9.914, 12.051], [0.465, 4.179, 5.965], [3.65, 2.209, 5.688], [4.646, 8.435, 12.682], [7.7, 9.934, 25.417], [2.452, 2.923, 25.434], [7.167, 8.234, 21.257], [2.453, 9.927, 25.422], [4.896, 6.42, 25.483], [10.502, 8.212, 20.585], [6.325, 2.923, 23.943], [10.14, 2.927, 25.48], [7.7, 2.93, 25.41], [1.08, 9.928, 23.95], [10.142, 6.43, 25.474], [4.988, 3.455, 14.417], [4.908, 9.298, 17.645], [3.938, 3.912, 17.684], [3.883, 2.578, 21.867], [5.17, 1.208, 21.068], [10.634, 3.693, 20.375], [2.452, 6.43, 25.433], [4.896, 2.918, 25.478], [1.082, 2.929, 23.959], [3.295, 4.45, 21.425], [9.026, 2.77, 21.177], [10.465, 4.678, 23.665], [3.146, 8.155, 21.548], [2.488, 8.175, 23.471], [2.931, 7.353, 17.265], [2.157, 0.612, 17.622], [0.297, 6.928, 19.095], [7.737, 8.177, 23.466], [2.567, 2.557, 18.372], [10.463, 8.179, 23.659], [4.023, 5.75, 15.224], [2.492, 4.68, 23.478], [8.995, 8.178, 25.048], [3.744, 1.17, 25.056], [8.196, 0.943, 21.275], [1.26, 7.045, 21.694], [7.738, 4.685, 23.461], [2.26, 1.105, 21.317], [4.895, 9.92, 25.481], [6.493, 10.161, 21.873], [10.141, 9.928, 25.473], [8.991, 1.178, 25.044], [7.735, 1.178, 23.459], [2.175, 4.134, 19.777], [8.97, 9.629, 21.309], [10.464, 1.181, 23.66], [5.209, 1.171, 23.659], [8.526, 7.564, 20.055], [6.558, 2.715, 21.788], [5.214, 4.674, 23.668], [3.744, 8.17, 25.056], [9.237, 1.129, 18.929], [7.598, 4.534, 21.252], [8.992, 4.678, 25.048], [9.127, 6.116, 18.636], [6.326, 9.924, 23.948], [1.327, 2.978, 21.913], [1.272, 9.846, 21.762], [6.859, 7.974, 15.402], [2.488, 1.182, 23.471], [5.212, 8.172, 23.665], [6.749, 6.343, 21.845], [7.702, 6.429, 25.427], [2.832, 8.426, 19.587], [1.083, 6.428, 23.956], [6.331, 6.424, 23.953], [3.747, 4.671, 25.061], [7.592, 1.359, 17.867], [6.809, 0.928, 19.757], [0.451, 9.569, 19.149], [3.869, 6.351, 21.631], [8.2, 8.818, 16.016], [8.631, 7.845, 17.426], [8.527, 7.87, 12.007], [5.414, 8.266, 20.146], [1.394, 4.901, 16.409], [5.542, 4.484, 18.389], [10.046, 10.292, 16.659], [3.689, 1.485, 19.652], [0.776, 2.504, 17.177], [7.516, 4.251, 14.238], [3.847, 10.236, 21.59], [9.399, 8.632, 14.597], [5.139, 6.377, 18.281], [6.253, 2.829, 18.072], [2.447, 6.277, 15.902], [0.395, 0.446, 18.046], [9.346, 6.067, 13.806], [2.938, 3.167, 12.384], [6.238, 4.955, 16.544], [9.889, 7.699, 12.98], [7.318, 4.976, 19.245], [1.566, 7.204, 14.744], [10.044, 3.806, 16.53], [10.05, 4.188, 18.525], [9.42, 5.243, 20.846], [7.382, 10.391, 16.56], [9.226, 5.412, 16.635], [4.326, 8.016, 18.599], [1.057, 1.756, 19.697], [4.968, 4.33, 20.122], [10.052, 3.705, 14.643], [5.84, 4.873, 14.778]]}, "run_times": ["melt and quench of 2 cells with the learned potential PET-MAD, 64 runs (176 atoms): 2,266 to 5,828 s each on 4 vCPUs (AMD EPYC, Intel Xeon).", "r²SCAN relaxation, 126 runs (176 atoms): 113 to 816 s each on 16 vCPUs (AMD EPYC, Intel Xeon).", "HSE06 single point, 4 runs (176 atoms): 574 to 992 s each on 16 vCPUs (AMD EPYC, Intel Xeon).", "r²SCAN relaxation (176 atoms): 554 s on 16 vCPUs (AMD EPYC)."]}